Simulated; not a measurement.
{"formula": "Y2S2BrCl", "space_group": "Pmm2", "property": "orbital make-up of the electronic states", "method": {"name": "r²SCAN+rVV10, with Löwdin's projections of the states", "program": "our DFT code", "known_error": "In our tests on 61 crystals, our DFT code and VASP agreed within 0.05 eV on a centre and 1 point on a share nine times in ten, but another choice of orbitals often changes a share by 10 to 60% of itself, and typically moves a centre by 0.1 eV, or by 0.3 for an early metal's d and 0.7 for a metal's p."}, "notes": ["Our DFT code projects the states on free atoms' orbitals, made orthogonal by Löwdin's method, and our own script averages over energy, so counts and shares are approximate.", "A shell's centre is the mean energy of the middle 80% of its filled states, over all its element's atoms, and its marks are the means around their 10% and 90% points. Its count includes its share of the bonds, so a formally empty shell has one too.", "Energies are from the valence-band top, and states are counted down to −17 eV. A shell may have gaps between its marks, so its centre is a mean and needn't be a level. Weight in a distant band can pull a mark far out, and the centre too.", "The shares of the highest filled and the lowest empty state are means over any states that are degenerate with them. Those within 0.3 eV can differ, since a flatter band nearby can outweigh that state.", "The rest of the states lies in shells that aren't named, such as most elements' outer s, or in no orbital, as between the atoms. Most metals' empty p shells aren't projected on, so their neighbours' counts and shares take in part of that weight.", "The d shell of Y is wide enough to take in part of the neighbours' states, so its weight in the filled states can be too high.", "These states are calculated without spin–orbit coupling, which would split Br 4p.", "The remaining notes are on the crystal's structure and ground state.", "The gap in r²SCAN+rVV10 is typically 20 to 30% too narrow, by our tests."], "caution": "The crystal's structure or ground state is in some doubt; see the notes after the results.", "structure": {"cell": {"a": 4.03, "b": 5.354, "c": 7.711}, "sites": [["Y", "1a", 0, 0, 0], ["Y", "1d", 0.5, 0.5, 0.2982], ["S", "1b", 0, 0.5, 0.0585], ["S", "1c", 0.5, 0, 0.243], ["Br", "1b", 0, 0.5, 0.5518], ["Cl", "1c", 0.5, 0, 0.7746]], "relaxed_in": "r²SCAN+rVV10", "starting_structure": "a calculated one from the Open Quantum Materials Database"}, "values": {"filled_shells": {"Y 4d": {"electrons_per_atom": 1.7, "centre_eV": null, "lower_mark_eV": null, "upper_mark_eV": -0.9}, "S 3p": {"electrons_per_atom": 4.8, "centre_eV": -1.43, "lower_mark_eV": -2.8, "upper_mark_eV": -0.4}, "Br 4p": {"electrons_per_atom": 5.4, "centre_eV": -1.72, "lower_mark_eV": -2.8, "upper_mark_eV": -0.7}, "Cl 3p": {"electrons_per_atom": 5.4, "centre_eV": -2.44, "lower_mark_eV": -3.2, "upper_mark_eV": -1.2}}, "shares_within_0.3_eV_of_the_valence_band_top_percent": {"S 3p": 80, "Br 4p": 10, "Y 4d": 4, "Cl 3p": 4, "the rest": 2}, "shares_within_0.3_eV_of_the_conduction_band_bottom_percent": {"Y 4d": 80, "S 3p": 8, "Br 4p": 3, "Cl 3p": 2, "the rest": 8}, "shares_of_the_highest_filled_state_percent": {"S 3p": 93, "Br 4p": 3, "Cl 3p": 2, "the rest": 2}, "shares_of_the_lowest_empty_state_percent": {"Y 4d": 76, "S 3p": 9, "Cl 3p": 1, "Br 4p": 1, "the rest": 13}}, "ground_state": {"method": "r²SCAN+rVV10", "program": "our DFT code", "energy_above_hull_meV_per_atom": 7, "magnetic_order": "none"}, "notes_on_the_results": {"notes": ["Part of Y 4d lies far down, among the s bands, which pull its lower mark down to −11.7 eV, and can pull its centre too, which comes out at −3.03 eV, so neither is given as a value.", "The remaining notes are on the crystal's structure and ground state.", "The crystal's relaxation moved far from the starting structure."]}, "run_times": {"this_property": ["Our DFT code, r²SCAN+rVV10 single point with density of states (6 atoms, 120 k-points, 1,232-point k-mesh for the density of states): 31 s on 16 vCPUs (Intel Xeon)."]}}